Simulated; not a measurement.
{"formula": "BeO", "space_group": "P6_3mc", "property": "electric field gradients and quadrupole couplings", "method": {"name": "r²SCAN", "program": "dft", "known_error": "In our tests on 74 crystals, 83 quadrupole couplings of various elements lay typically 10% from the measured ones, and within 25% four times in five, though small ones can be far off."}, "notes": ["The gradients are for atoms at rest. Vzz is the tensor's principal value of largest size. A coupling is the size of eQVzz/h, for the isotope's tabulated quadrupole moment Q (Stone, IAEA, INDC(NDS)-0833, 2021).", "The remaining notes are on the crystal's structure and ground state.", "The gap in r²SCAN is typically 20 to 30% too narrow, by our tests."], "values": {"sites": {"Be": {"Vzz_1e21_V_per_m2": 0.03, "asymmetry": 0.0, "isotope": "9Be", "quadrupole_coupling_size_MHz": 0.038, "highest_NQR_line_MHz": 0.019}, "O": {"Vzz_1e21_V_per_m2": 0.115, "asymmetry": 0.0, "Vzz_axis": "along c (towards a neighbouring Be)", "isotope": "17O", "quadrupole_coupling_size_MHz": 0.071, "highest_NQR_line_MHz": 0.021}}}, "structure": {"cell": {"a": 2.69, "c": 4.37}, "sites": [["Be", "2b", "1/3", "2/3", 0], ["O", "2b", "1/3", "2/3", 0.3777]], "relaxed_in": "r²SCAN", "starting_structure": "a measured one from the Crystallography Open Database"}, "measured": ["The measured quadrupole coupling of its Be atoms is 0.0394 MHz, for ⁹Be, by nuclear magnetic resonance, on a single crystal (Thorland and co-authors)."], "ground_state": {"method": "r²SCAN", "program": "dft", "energy_above_hull_meV_per_atom": 0, "magnetic_order": "none"}, "notes_on_the_results": {"notes": ["By Löwdin's projections, O's p orbital along the axis of Vzz holds 1.67 electrons, and the two across it 1.67 each on average. These counts move charge from anions to cations, so they compare only between sites with like neighbours, and to about 0.03 electron. So small an imbalance says little about the gradient."]}, "run_times": {"this_property": ["r²SCAN single point with electric field gradients (4 atoms, 1,764 k-points): 2 s on 4 vCPUs (Intel Xeon).", "r²SCAN single point (4 atoms, 1,764 k-points): 2 s on 4 vCPUs (AMD EPYC).", "Together these used 16 vCPU-seconds."]}}